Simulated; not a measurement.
{"formula": "NiRuIr3", "space_group": "P2_1/m", "property": "electric field gradients and quadrupole couplings", "method": {"name": "r²SCAN", "program": "our DFT code", "known_error": "These runs use our DFT code's usual PAW data, as the ground state did."}, "notes": ["The gradients are for atoms at rest. Vzz is the tensor's principal value of largest size. A coupling is the size of eQVzz/h, for the isotope's tabulated quadrupole moment Q (Stone, IAEA, INDC(NDS)-0833, 2021). A site's number counts its element's sites in the structure's order.", "Spin–orbit coupling is left out, which can move the gradients at and beside Ir. In our tests it moved some heavy elements' by next to nothing, and Bi's in Bi₂Se₃ by over half.", "The gradients are those of the magnetic state, whose order, uneven filling of the orbitals or slight distortion can give a site a gradient or an asymmetry that the structure's symmetry forbids. Where it makes a site's atoms differ, the largest is given. An NQR line leaves out the hyperfine field of that order, which would split it."], "caution": "Some of these results are doubtful; see the notes after them.", "values": {"sites": {"Ni": {"Vzz_1e21_V_per_m2": -0.48, "asymmetry": 0.15, "isotope": "61Ni", "quadrupole_coupling_size_MHz": 1.88, "highest_NQR_line_MHz": 0.941}, "Ru": {"Vzz_1e21_V_per_m2": 2.07, "asymmetry": 0.35, "isotope": "101Ru", "quadrupole_coupling_size_MHz": 23.0, "highest_NQR_line_MHz": 6.75}, "Ir1": {"Vzz_1e21_V_per_m2": 2.88, "asymmetry": 0.84, "Vzz_axis": "along b", "isotope": "191Ir", "quadrupole_coupling_size_MHz": 56.9, "highest_NQR_line_MHz": 31.6}, "Ir2": {"Vzz_1e21_V_per_m2": 2.04, "asymmetry": 0.14, "Vzz_axis": "along a", "isotope": "191Ir", "quadrupole_coupling_size_MHz": 40.3, "highest_NQR_line_MHz": 20.2}, "Ir3": {"Vzz_1e21_V_per_m2": -3.72, "asymmetry": 0.19, "Vzz_axis": "at 87° to its shortest bond (to Ru)", "isotope": "191Ir", "quadrupole_coupling_size_MHz": 73.3, "highest_NQR_line_MHz": 36.9}}}, "structure": {"cell": {"a": 4.665, "b": 4.296, "c": 7.104, "beta": 109.11}, "sites": [["Ni", "2e", 0.2376, 0.25, 0.3017], ["Ru", "2e", 0.4413, 0.25, 0.6982], ["Ir", "2e", 0.0283, 0.25, 0.8957], ["Ir", "2e", 0.6334, 0.25, 0.1023], ["Ir", "2e", 0.8293, 0.25, 0.5029]], "relaxed_in": "r²SCAN", "starting_structure": "a calculated one from the Alexandria database"}, "ground_state": {"method": "r²SCAN", "program": "our DFT code", "energy_above_hull_meV_per_atom": 83, "magnetic_order": "ferromagnetic", "kind_of_order_is_decided_in_this_method": false}, "notes_on_the_results": {"notes": ["By Löwdin's projections in our DFT code, Ir1's d orbitals hold 7.88 electrons, and dxy + dx²−y² − (dxz + dyz)/2 − dz² is +0.04, with z along the axis of Vzz; Ir2's d orbitals hold 7.86 electrons, and dxy + dx²−y² − (dxz + dyz)/2 − dz² is −0.08, with z along the axis of Vzz; Ir3's d orbitals hold 7.88 electrons, and dxy + dx²−y² − (dxz + dyz)/2 − dz² is +0.01, with z along the axis of Vzz. These counts move charge from anions to cations, so they compare only between sites with like neighbours, and to about 0.03 electron. A positive imbalance makes Vzz more positive, but uneven p orbitals, which aren't counted, often outweigh it.", "The gradient at Ir1, Ir2 and Ir3 is less sure than the known error says.", "The gradient at Ni is less sure than the known error says. In our repeats of gradients over 0.3 × 10²¹ V/m² that passed our other checks, our DFT code's and VASP's sizes differed by over a quarter at 17 of 48 sites of Ni, against 4% of the sites of most other elements.", "At Ni and Ru, a coarser mesh of k-points may change the gradient by up to a quarter, or by 0.04 × 10²¹ V/m² where it is small.", "Where the asymmetry is near 1, Vzz's sign and axis say little.", "The remaining notes are on the crystal's structure and ground state.", "The magnetic order is undecided, since the lowest states are too close to rank with confidence. DFT often gives a metal weak moments that the real one lacks, so this one's may not be real."]}, "run_times": {"this_property": ["Our DFT code, r²SCAN single point with electric field gradients (10 atoms, 2,808 k-points, spin-polarised): 3.7 min on 16 vCPUs (Intel Xeon).", "Our DFT code, r²SCAN single point with electric field gradients on a coarser k-mesh as a check (10 atoms, 1,400 k-points, spin-polarised): 2.9 min on 16 vCPUs (Intel Xeon).", "Our DFT code, r²SCAN single point (10 atoms, 640 k-points, spin-polarised): 90 s on 16 vCPUs (Intel Xeon).", "Together these used 2.2 vCPU-hours."]}}